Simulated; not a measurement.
{"formula": "Yb6Cl13", "space_group": "C2/c", "property": "Bader charges", "method": {"name": "r²SCAN, with Bader's analysis of the density", "program": "our DFT code", "known_error": "In our tests on over 100 crystals, our DFT code's and VASP's mean charges of an element differed by 0.01 e in the median, and by about 0.3 e at most, in perchlorates, where our DFT code's match a calculation with all the electrons."}, "notes": ["A Bader charge is not an oxidation state: in a salt it's usually smaller, and in an alloy it also counts how the atoms share the space.", "Our own script averages the atoms' charges, and gives any maximum of the density on a bond between two like atoms of a non-metal or metalloid to those atoms.", "Electrons between the atoms, as in an electride, count as an atom's unless the density has a maximum there.", "The values leave out spin–orbit coupling.", "The remaining notes are on the crystal's structure and ground state.", "r²SCAN binds trivalent Yb too weakly, by about 0.6 eV for each Yb atom beyond its usual error, and divalent YbCl₂ by 0.4, in our tests against measurement.", "r²SCAN can give a metal moments that are too large, or that the real one lacks, and can choose the wrong order."], "caution": "The crystal's structure or ground state is in some doubt; see the notes after the results.", "structure": {"cell": {"a": 41.306, "b": 6.499, "c": 6.957, "beta": 98.49}, "sites": [["Yb", "8f", 0.0394, 0.2319, 0.4883], ["Yb", "8f", 0.121, 0.2259, 0.1534], ["Yb", "8f", 0.2044, 0.2254, 0.6207], ["Cl", "4e", 0, 0.9364, 0.25], ["Cl", "8f", 0.0336, 0.3818, 0.1224], ["Cl", "8f", 0.0802, 0.0611, 0.8196], ["Cl", "8f", 0.1044, 0.4044, 0.4826], ["Cl", "8f", 0.1618, 0.0556, 0.899], ["Cl", "8f", 0.1795, 0.4324, 0.2816], ["Cl", "8f", 0.2427, 0.0186, 0.3834]], "relaxed_in": "r²SCAN", "starting_structure": "a calculated one from the Materials Project"}, "values": {"mean_charges_e": {"Yb": 1.71, "Cl": -0.79}, "mean_basin_volumes_Å3": {"Yb": 16.0, "Cl": 28.1}}, "ground_state": {"method": "r²SCAN", "program": "our DFT code", "energy_above_hull_meV_per_atom": 0, "magnetic_order": "ferromagnetic", "kind_of_order_is_decided_in_this_method": false}, "notes_on_the_results": {"notes": ["The remaining notes are on the crystal's structure and ground state.", "The crystal's relaxation began in space group P-1 with 38 atoms in the primitive cell, and ended within 0.03 Å of the higher symmetry of space group C2/c.", "The magnetic order is undecided, since the lowest states are too close to rank with confidence.", "The ground state's Fermi level lies less than 0.1 eV below a gap of about 2.2 eV, with 2 holes between them for every 38 atoms. r²SCAN puts ytterbium's filled 4f states too high, which often closes a gap, and then makes its magnetic order unreliable. In that functional the crystal's electrons nearly fill whole bands, so the real one may well be a semiconductor.", "Spin–orbit coupling takes the ground state's density of states at the Fermi level from 1.08 to 3.37 per eV per atom. So large a change may come from a sharp peak, and is then unreliable.", "Spin–orbit coupling takes the ground state's largest spin moment from 0.17 to 0.08 μB.", "Its moment on Yb probably comes from its 4f states lying too high, since divalent Yb has none."]}, "run_times": {"this_property": ["Our DFT code, r²SCAN single point with Bader charges, with its SCF unconverged (38 atoms, 112 k-points, spin-polarised): 39 min on 16 vCPUs (AMD EPYC).", "Our DFT code, r²SCAN single point with Bader charges (38 atoms, 112 k-points, spin-polarised): 2.0 h on 32 vCPUs (Intel Xeon).", "Together these used 75 vCPU-hours."]}}